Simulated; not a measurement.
{"material": "amorphous Hf₀.₉Zr₀.₁O₂ on 4H-SiC", "family": "amorphous insulators on GaN and silicon carbide", "design": {"channel": "4H-SiC", "host": "Hf", "guest": "Zr", "share": 0.1, "nitrogen": 0}, "what": "one periodic stack of amorphous Hf₀.₉Zr₀.₁O₂ and 4H-SiC(0001), with two interfaces", "formula": "Hf28Zr3C120H24O74Si120", "method": "Quenched from the melt with the learned potential PET-MAD, and partly relaxed in r²SCAN with the channel's inner planes held. The barriers use this stack's line-up, HSE06 edges for the channel, and dielectric-dependent PBE0 edges for the vibrating glass. The channel is two mirrored halves, whose backs are capped with hydrogen and face each other across a gap.", "check_against_measurements": {"summary": "Barriers for holes were compared with 18 photoemission values from three groups, mostly of simple oxides on GaN. A change of insulator within one group's values was 0.63 eV off, against 1.03 eV for predicting no change, but among the metal oxides alone it was hardly better than predicting no change. Barriers for electrons failed the same check (1.6 eV off, no better than no change), and oxynitrides, the interface's own dipole and the other properties are unchecked.", "properties": {"barrier for holes": {"bar": "missed, with an error in a change of 0.63 eV, where 0.5 was allowed and predicting no change gives 1.03", "least_change_taken_as_resolved": "0.65 eV"}}, "failed": {"barrier for electrons": "an error in a change of 1.63 eV, against a bar of 0.50 and 1.60 for predicting no change"}}, "known_limit": "Against 12 measured cases on GaN and SiC, ten of this method's conduction edges were within about 0.8 eV, as often high as low. MgO's was about 3 eV too low, and that of an oxide of Al and Ti 1.5 eV too high. So a change in the barrier for electrons between insulators was no better than predicting none.", "caveats": ["By our own rule, a cell is partly crystallised if its cations' strongest Bragg peak is over half a perfect crystal's. Glassy ones have 0.15 to 0.4 of it, and some lie between.", "The hybrid's gaps of these glasses can miss those of real films by about 2 eV either way. Silica's is 9.9 eV against a measured 8.9 (Afanas'ev and Stesmans, 2000), and MgO's barriers on GaN are 2.3 eV for holes and 0.1 for electrons, against a measured 1.2 and 2.8 (Supardan and colleagues, 2019)."], "against_photoemission": "This very pair wasn't compared. In the check's HfO₂ on 4H-SiC, the insulator's conduction edge over the channel's valence edge is 0.23 eV above one group's measured value, and the barrier for holes is 0.57 eV above one group's measured value. This design may miss by another amount.", "quench_ps": 13.8, "partly_crystallised": false, "strongest_bragg_peak_of_the_cations": 0.272, "barriers_ev": {"electrons": 0.979, "holes": 2.01}, "r2scan_gap_at_one_k_point_ev": 3.013, "largest_force_left_ev_angstrom": 0.062, "structure_from_learned_potential": {"lattice_angstrom": [[9.228, 5.328, 0.0], [-9.228, 5.328, 0.0], [0.0, 0.0, 43.777]], "sites_fractional": [["Si", 0.9972, 0.4985, 0.6256], ["Si", 0.165, 0.8332, 0.6263], ["Si", 0.9968, 0.9972, 0.6267], ["Si", 0.159, 0.3298, 0.627], ["Si", 0.3318, 0.6653, 0.6273], ["Si", 0.329, 0.1642, 0.6272], ["Si", 0.4985, 0.5006, 0.6267], ["Si", 0.6634, 0.833, 0.6263], ["Si", 0.4934, 0.9997, 0.6259], ["Si", 0.663, 0.3324, 0.6253], ["Si", 0.8345, 0.668, 0.6257], ["Si", 0.8278, 0.169, 0.6235], ["C", 0.1655, 0.666, 0.6124], ["C", 0.3291, 0.999, 0.6114], ["C", 0.1631, 0.1651, 0.6126], ["C", 0.3301, 0.4976, 0.613], ["C", 0.4971, 0.8333, 0.6123], ["C", 0.4958, 0.3328, 0.6123], ["C", 0.6658, 0.667, 0.612], ["C", 0.8306, 0.0001, 0.6121], ["C", 0.6594, 0.1651, 0.6107], ["C", 0.8312, 0.4998, 0.6114], ["C", 0.9991, 0.8326, 0.6115], ["C", 0.9971, 0.3335, 0.6107], ["Si", 0.1667, 0.6667, 0.5689], ["Si", 0.3325, 0.9998, 0.5685], ["Si", 0.1661, 0.1664, 0.5691], ["Si", 0.3327, 0.4994, 0.5691], ["Si", 0.4993, 0.8333, 0.5688], ["Si", 0.4989, 0.3332, 0.5688], ["Si", 0.6665, 0.6666, 0.5687], ["Si", 0.833, 0.9997, 0.5687], ["Si", 0.665, 0.1663, 0.568], ["Si", 0.833, 0.5001, 0.5684], ["Si", 1.0, 0.8332, 0.5685], ["Si", 0.9999, 0.3336, 0.5681], ["C", 0.1667, 0.5, 0.5542], ["C", 0.3333, 0.8333, 0.5542], ["C", 0.1667, 1.0, 0.5542], ["C", 0.3333, 0.3333, 0.5542], ["C", 0.5, 0.6667, 0.5542], ["C", 0.5, 0.1667, 0.5542], ["C", 0.6667, 0.5, 0.5542], ["C", 0.8333, 0.8333, 0.5542], ["C", 0.6667, 1.0, 0.5542], ["C", 0.8333, 0.3333, 0.5542], ["C", 0.0, 0.6667, 0.5542], ["C", 0.0, 0.1667, 0.5542], ["Si", 0.1667, 0.5, 0.511], ["Si", 0.3333, 0.8333, 0.511], ["Si", 0.1667, 1.0, 0.511], ["Si", 0.3333, 0.3333, 0.511], ["Si", 0.5, 0.6667, 0.511], ["Si", 0.5, 0.1667, 0.511], ["Si", 0.6667, 0.5, 0.511], ["Si", 0.8333, 0.8333, 0.511], ["Si", 0.6667, 1.0, 0.511], ["Si", 0.8333, 0.3333, 0.511], ["Si", 0.0, 0.6667, 0.511], ["Si", 0.0, 0.1667, 0.511], ["C", 0.1667, 0.6667, 0.4966], ["C", 0.3333, 0.0, 0.4966], ["C", 0.1667, 0.1667, 0.4966], ["C", 0.3333, 0.5, 0.4966], ["C", 0.5, 0.8333, 0.4966], ["C", 0.5, 0.3333, 0.4966], ["C", 0.6667, 0.6667, 0.4966], ["C", 0.8333, 0.0, 0.4966], ["C", 0.6667, 0.1667, 0.4966], ["C", 0.8333, 0.5, 0.4966], ["C", 0.0, 0.8333, 0.4966], ["C", 0.0, 0.3333, 0.4966], ["Si", 0.1667, 0.6667, 0.4534], ["Si", 0.3333, 0.0, 0.4534], ["Si", 0.1667, 0.1667, 0.4534], ["Si", 0.3333, 0.5, 0.4534], ["Si", 0.5, 0.8333, 0.4534], ["Si", 0.5, 0.3333, 0.4534], ["Si", 0.6667, 0.6667, 0.4534], ["Si", 0.8333, 0.0, 0.4534], ["Si", 0.6667, 0.1667, 0.4534], ["Si", 0.8333, 0.5, 0.4534], ["Si", 0.0, 0.8333, 0.4534], ["Si", 0.0, 0.3333, 0.4534], ["C", 1.0, 0.5, 0.4392], ["C", 0.1667, 0.8333, 0.4392], ["C", 0.0, 0.0, 0.4392], ["C", 0.1667, 0.3333, 0.4392], ["C", 0.3333, 0.6667, 0.4392], ["C", 0.3333, 0.1667, 0.4392], ["C", 0.5, 0.5, 0.4392], ["C", 0.6667, 0.8333, 0.4392], ["C", 0.5, 1.0, 0.4392], ["C", 0.6667, 0.3333, 0.4392], ["C", 0.8333, 0.6667, 0.4392], ["C", 0.8333, 0.1667, 0.4392], ["Si", 1.0, 0.5, 0.3959], ["Si", 0.1667, 0.8333, 0.3959], ["Si", 0.0, 0.0, 0.3959], ["Si", 0.1667, 0.3333, 0.3959], ["Si", 0.3333, 0.6667, 0.3959], ["Si", 0.3333, 0.1667, 0.3959], ["Si", 0.5, 0.5, 0.3959], ["Si", 0.6667, 0.8333, 0.3959], ["Si", 0.5, 1.0, 0.3959], ["Si", 0.6667, 0.3333, 0.3959], ["Si", 0.8333, 0.6667, 0.3959], ["Si", 0.8333, 0.1667, 0.3959], ["C", 0.1667, 0.6667, 0.3815], ["C", 0.3333, 0.0, 0.3815], ["C", 0.1667, 0.1667, 0.3815], ["C", 0.3333, 0.5, 0.3815], ["C", 0.5, 0.8333, 0.3815], ["C", 0.5, 0.3333, 0.3815], ["C", 0.6667, 0.6667, 0.3815], ["C", 0.8333, 0.0, 0.3815], ["C", 0.6667, 0.1667, 0.3815], ["C", 0.8333, 0.5, 0.3815], ["C", 0.0, 0.8333, 0.3815], ["C", 0.0, 0.3333, 0.3815], ["H", 0.1667, 0.6667, 0.3571], ["H", 0.3333, 0.0, 0.3571], ["H", 0.1667, 0.1667, 0.3571], ["H", 0.3333, 0.5, 0.3571], ["H", 0.5, 0.8333, 0.3571], ["H", 0.5, 0.3333, 0.3571], ["H", 0.6667, 0.6667, 0.3571], ["H", 0.8333, 0.0, 0.3571], ["H", 0.6667, 0.1667, 0.3571], ["H", 0.8333, 0.5, 0.3571], ["H", 0.0, 0.8333, 0.3571], ["H", 0.0, 0.3333, 0.3571], ["Si", 0.0005, 0.5016, 0.9997], ["Si", 0.1718, 0.8369, 0.001], ["Si", 0.0055, 0.0047, 0.0016], ["Si", 0.1704, 0.3341, 0.9994], ["Si", 0.3402, 0.6682, 0.998], ["Si", 0.334, 0.1651, 0.9998], ["Si", 0.5, 0.4996, 0.0002], ["Si", 0.6674, 0.8338, 0.9994], ["Si", 0.5028, 0.0027, 0.0006], ["Si", 0.6665, 0.3388, 0.0029], ["Si", 0.838, 0.6732, 0.0002], ["Si", 0.832, 0.1739, 0.9974], ["C", 0.1704, 0.6678, 0.013], ["C", 0.3358, 0.0017, 0.015], ["C", 0.1703, 0.169, 0.015], ["C", 0.3342, 0.5012, 0.0142], ["C", 0.5032, 0.8354, 0.014], ["C", 0.4971, 0.333, 0.0148], ["C", 0.6691, 0.6684, 0.014], ["C", 0.8344, 0.0043, 0.0123], ["C", 0.6681, 0.1702, 0.0147], ["C", 0.8369, 0.5057, 0.0149], ["C", 0.0042, 0.8369, 0.0149], ["C", 0.0016, 0.335, 0.0128], ["Si", 0.1676, 0.6665, 0.057], ["Si", 0.3337, 0.0004, 0.0578], ["Si", 0.1677, 0.1673, 0.0578], ["Si", 0.3332, 0.5002, 0.0572], ["Si", 0.5005, 0.8333, 0.0572], ["Si", 0.4986, 0.3329, 0.0578], ["Si", 0.667, 0.667, 0.0574], ["Si", 0.8331, 0.0011, 0.0568], ["Si", 0.6672, 0.1669, 0.0576], ["Si", 0.8343, 0.5015, 0.0578], ["Si", 0.0008, 0.8338, 0.0579], ["Si", 0.0001, 0.3334, 0.0568], ["C", 0.1667, 0.5, 0.0718], ["C", 0.3333, 0.8333, 0.0718], ["C", 0.1667, 1.0, 0.0718], ["C", 0.3333, 0.3333, 0.0718], ["C", 0.5, 0.6667, 0.0718], ["C", 0.5, 0.1667, 0.0718], ["C", 0.6667, 0.5, 0.0718], ["C", 0.8333, 0.8333, 0.0718], ["C", 0.6667, 1.0, 0.0718], ["C", 0.8333, 0.3333, 0.0718], ["C", 0.0, 0.6667, 0.0718], ["C", 0.0, 0.1667, 0.0718], ["Si", 0.1667, 0.5, 0.115], ["Si", 0.3333, 0.8333, 0.115], ["Si", 0.1667, 1.0, 0.115], ["Si", 0.3333, 0.3333, 0.115], ["Si", 0.5, 0.6667, 0.115], ["Si", 0.5, 0.1667, 0.115], ["Si", 0.6667, 0.5, 0.115], ["Si", 0.8333, 0.8333, 0.115], ["Si", 0.6667, 1.0, 0.115], ["Si", 0.8333, 0.3333, 0.115], ["Si", 0.0, 0.6667, 0.115], ["Si", 0.0, 0.1667, 0.115], ["C", 0.1667, 0.6667, 0.1294], ["C", 0.3333, 0.0, 0.1294], ["C", 0.1667, 0.1667, 0.1294], ["C", 0.3333, 0.5, 0.1294], ["C", 0.5, 0.8333, 0.1294], ["C", 0.5, 0.3333, 0.1294], ["C", 0.6667, 0.6667, 0.1294], ["C", 0.8333, 0.0, 0.1294], ["C", 0.6667, 0.1667, 0.1294], ["C", 0.8333, 0.5, 0.1294], ["C", 0.0, 0.8333, 0.1294], ["C", 0.0, 0.3333, 0.1294], ["Si", 0.1667, 0.6667, 0.1726], ["Si", 0.3333, 0.0, 0.1726], ["Si", 0.1667, 0.1667, 0.1726], ["Si", 0.3333, 0.5, 0.1726], ["Si", 0.5, 0.8333, 0.1726], ["Si", 0.5, 0.3333, 0.1726], ["Si", 0.6667, 0.6667, 0.1726], ["Si", 0.8333, 0.0, 0.1726], ["Si", 0.6667, 0.1667, 0.1726], ["Si", 0.8333, 0.5, 0.1726], ["Si", 0.0, 0.8333, 0.1726], ["Si", 0.0, 0.3333, 0.1726], ["C", 1.0, 0.5, 0.1868], ["C", 0.1667, 0.8333, 0.1868], ["C", 0.0, 0.0, 0.1868], ["C", 0.1667, 0.3333, 0.1868], ["C", 0.3333, 0.6667, 0.1868], ["C", 0.3333, 0.1667, 0.1868], ["C", 0.5, 0.5, 0.1868], ["C", 0.6667, 0.8333, 0.1868], ["C", 0.5, 1.0, 0.1868], ["C", 0.6667, 0.3333, 0.1868], ["C", 0.8333, 0.6667, 0.1868], ["C", 0.8333, 0.1667, 0.1868], ["Si", 1.0, 0.5, 0.2301], ["Si", 0.1667, 0.8333, 0.2301], ["Si", 0.0, 0.0, 0.2301], ["Si", 0.1667, 0.3333, 0.2301], ["Si", 0.3333, 0.6667, 0.2301], ["Si", 0.3333, 0.1667, 0.2301], ["Si", 0.5, 0.5, 0.2301], ["Si", 0.6667, 0.8333, 0.2301], ["Si", 0.5, 1.0, 0.2301], ["Si", 0.6667, 0.3333, 0.2301], ["Si", 0.8333, 0.6667, 0.2301], ["Si", 0.8333, 0.1667, 0.2301], ["C", 0.1667, 0.6667, 0.2445], ["C", 0.3333, 0.0, 0.2445], ["C", 0.1667, 0.1667, 0.2445], ["C", 0.3333, 0.5, 0.2445], ["C", 0.5, 0.8333, 0.2445], ["C", 0.5, 0.3333, 0.2445], ["C", 0.6667, 0.6667, 0.2445], ["C", 0.8333, 0.0, 0.2445], ["C", 0.6667, 0.1667, 0.2445], ["C", 0.8333, 0.5, 0.2445], ["C", 0.0, 0.8333, 0.2445], ["C", 0.0, 0.3333, 0.2445], ["H", 0.1667, 0.6667, 0.2689], ["H", 0.3333, 0.0, 0.2689], ["H", 0.1667, 0.1667, 0.2689], ["H", 0.3333, 0.5, 0.2689], ["H", 0.5, 0.8333, 0.2689], ["H", 0.5, 0.3333, 0.2689], ["H", 0.6667, 0.6667, 0.2689], ["H", 0.8333, 0.0, 0.2689], ["H", 0.6667, 0.1667, 0.2689], ["H", 0.8333, 0.5, 0.2689], ["H", 0.0, 0.8333, 0.2689], ["H", 0.0, 0.3333, 0.2689], ["O", 0.1885, 0.7734, 0.906], ["O", 0.8399, 0.5112, 0.9106], ["O", 0.8134, 0.185, 0.6603], ["O", 0.3615, 0.5946, 0.8433], ["O", 0.7343, 0.4205, 0.7824], ["O", 0.58, 0.8739, 0.7153], ["O", 0.321, 0.1455, 0.9617], ["O", 0.3623, 0.4647, 0.7222], ["O", 0.0589, 0.2614, 0.7326], ["O", 0.5485, 0.5179, 0.7817], ["O", 0.7222, 0.8276, 0.8272], ["Hf", 0.324, 0.0353, 0.8047], ["O", 0.4498, 0.9605, 0.8928], ["O", 0.5677, 0.2034, 0.9135], ["O", 0.3255, 0.1503, 0.6641], ["Hf", 0.7436, 0.5934, 0.7562], ["Hf", 0.171, 0.1711, 0.9337], ["O", 0.8976, 0.7129, 0.852], ["Hf", 0.7537, 0.3116, 0.9342], ["O", 0.7718, 0.2578, 0.7174], ["O", 0.8182, 0.1938, 0.9602], ["Hf", 0.0946, 0.84, 0.871], ["O", 0.1294, 0.0077, 0.7928], ["O", 0.0753, 0.5009, 0.7171], ["Zr", 0.9824, 0.3024, 0.6939], ["Hf", 0.3843, 0.3243, 0.7481], ["O", 0.5087, 0.4739, 0.901], ["Hf", 0.717, 0.573, 0.8796], ["O", 0.8262, 0.1219, 0.849], ["Hf", 0.5199, 0.6662, 0.8103], ["Hf", 0.656, 0.0644, 0.6941], ["O", 0.8979, 0.0353, 0.7912], ["Hf", 0.1903, 0.4709, 0.7517], ["O", 0.9566, 0.9159, 0.7325], ["O", 0.6624, 0.342, 0.6627], ["Hf", 0.8499, 0.8749, 0.9329], ["O", 0.015, 0.0085, 0.9637], ["Hf", 0.0082, 0.1578, 0.8674], ["Hf", 0.4637, 0.1579, 0.872], ["O", 0.3395, 0.679, 0.7329], ["Hf", 0.457, 0.8686, 0.7538], ["O", 0.9957, 0.497, 0.6631], ["O", 0.6914, 0.7368, 0.9055], ["Hf", 0.5776, 0.3714, 0.818], ["O", 0.5161, 0.5151, 0.6649], ["O", 0.1945, 0.2928, 0.8969], ["Hf", 0.304, 0.0132, 0.6981], ["Hf", 0.0511, 0.6573, 0.6973], ["O", 0.1311, 0.3464, 0.8447], ["O", 0.6669, 0.3574, 0.9662], ["Hf", 0.8376, 0.8834, 0.6962], ["O", 0.38, 0.2732, 0.847], ["O", 0.0402, 0.4441, 0.7837], ["O", 0.2674, 0.0747, 0.9041], ["O", 0.4877, 0.0057, 0.6639], ["O", 0.3639, 0.6713, 0.9613], ["O", 0.4968, 0.0038, 0.9636], ["Hf", 0.3583, 0.7711, 0.8691], ["O", 0.1329, 0.321, 0.6638], ["O", 0.323, 0.8811, 0.7833], ["O", 0.6418, 0.0859, 0.777], ["O", 0.2836, 0.9681, 0.849], ["O", 0.985, 0.9754, 0.6635], ["Zr", 0.4664, 0.6605, 0.6988], ["O", 0.661, 0.377, 0.861], ["Hf", 0.6973, 0.0036, 0.8143], ["O", 0.8397, 0.668, 0.664], ["O", 0.1931, 0.8276, 0.7203], ["O", 0.5078, 0.8671, 0.8358], ["O", 0.1776, 0.8386, 0.9626], ["Hf", 0.3567, 0.4332, 0.8693], ["O", 0.6708, 0.6705, 0.7159], ["O", 0.5885, 0.3833, 0.7286], ["O", 0.1661, 0.833, 0.6641], ["Hf", 0.9212, 0.8784, 0.8152], ["Hf", 0.0125, 0.6724, 0.9356], ["O", 0.3718, 0.6298, 0.8983], ["O", 0.2269, 0.3037, 0.7746], ["O", 0.9733, 0.8133, 0.9099], ["O", 0.1756, 0.3175, 0.9623], ["O", 0.5322, 0.156, 0.8285], ["Zr", 0.1533, 0.5177, 0.8205], ["O", 0.3177, 0.5916, 0.789], ["O", 0.861, 0.7001, 0.9623], ["O", 0.9572, 0.0679, 0.9113], ["Hf", 0.6752, 0.4987, 0.6887], ["O", 0.039, 0.9968, 0.8541], ["O", 0.8728, 0.7255, 0.7854], ["Hf", 0.6527, 0.2469, 0.7533], ["O", 0.4998, 0.5015, 0.9632], ["O", 0.3421, 0.6644, 0.6646], ["Hf", 0.4999, 0.637, 0.9326], ["O", 0.4571, 0.2241, 0.7799], ["O", 0.5859, 0.8249, 0.779], ["Hf", 0.3557, 0.9815, 0.9318], ["O", 0.6606, 0.8304, 0.6639], ["O", 0.2557, 0.1304, 0.729], ["O", 0.5786, 0.5473, 0.8416], ["O", 0.6701, 0.8224, 0.961], ["O", 0.8456, 0.0672, 0.7043], ["O", 0.1567, 0.6794, 0.8485], ["Hf", 0.0535, 0.094, 0.7579], ["O", 0.4905, 0.0626, 0.7247], ["O", 0.986, 0.5044, 0.9618], ["O", 0.8605, 0.5837, 0.7192]]}, "structure_after_r2scan": {"lattice_angstrom": [[9.228, 5.328, 0.0], [-9.228, 5.328, 0.0], [0.0, 0.0, 43.777]], "sites_fractional": [["Si", 0.9977, 0.499, 0.6259], ["Si", 0.1644, 0.8322, 0.6266], ["Si", 0.9983, 0.9981, 0.6259], ["Si", 0.16, 0.3294, 0.6269], ["Si", 0.3324, 0.6644, 0.6276], ["Si", 0.33, 0.1639, 0.6269], ["Si", 0.4996, 0.4999, 0.6265], ["Si", 0.6644, 0.8332, 0.6261], ["Si", 0.4942, 0.9991, 0.6258], ["Si", 0.6641, 0.3322, 0.625], ["Si", 0.8334, 0.6688, 0.6252], ["Si", 0.8289, 0.1674, 0.6236], ["C", 0.1663, 0.666, 0.6127], ["C", 0.3293, 0.998, 0.6116], ["C", 0.1647, 0.1657, 0.6124], ["C", 0.3309, 0.4974, 0.6131], ["C", 0.4974, 0.8327, 0.6125], ["C", 0.4967, 0.3323, 0.6122], ["C", 0.6652, 0.6669, 0.6117], ["C", 0.8314, 0.9997, 0.6117], ["C", 0.6609, 0.1647, 0.6109], ["C", 0.8319, 0.5004, 0.6116], ["C", 0.9996, 0.8326, 0.6114], ["C", 0.9973, 0.3335, 0.611], ["Si", 0.167, 0.6667, 0.569], ["Si", 0.3324, 0.9994, 0.5686], ["Si", 0.1664, 0.1666, 0.569], ["Si", 0.3329, 0.4993, 0.5692], ["Si", 0.4993, 0.8331, 0.5689], ["Si", 0.4989, 0.3331, 0.5688], ["Si", 0.6663, 0.6667, 0.5686], ["Si", 0.833, 0.9996, 0.5685], ["Si", 0.6651, 0.1661, 0.5681], ["Si", 0.8333, 0.5002, 0.5685], ["Si", 0.0002, 0.8331, 0.5685], ["Si", 0.9998, 0.3336, 0.5683], ["C", 0.1667, 0.5, 0.5542], ["C", 0.3333, 0.8333, 0.5542], ["C", 0.1667, 1.0, 0.5542], ["C", 0.3333, 0.3333, 0.5542], ["C", 0.5, 0.6667, 0.5542], ["C", 0.5, 0.1667, 0.5542], ["C", 0.6667, 0.5, 0.5542], ["C", 0.8333, 0.8333, 0.5542], ["C", 0.6667, 1.0, 0.5542], ["C", 0.8333, 0.3333, 0.5542], ["C", 0.0, 0.6667, 0.5542], ["C", 0.0, 0.1667, 0.5542], ["Si", 0.1667, 0.5, 0.511], ["Si", 0.3333, 0.8333, 0.511], ["Si", 0.1667, 1.0, 0.511], ["Si", 0.3333, 0.3333, 0.511], ["Si", 0.5, 0.6667, 0.511], ["Si", 0.5, 0.1667, 0.511], ["Si", 0.6667, 0.5, 0.511], ["Si", 0.8333, 0.8333, 0.511], ["Si", 0.6667, 1.0, 0.511], ["Si", 0.8333, 0.3333, 0.511], ["Si", 0.0, 0.6667, 0.511], ["Si", 0.0, 0.1667, 0.511], ["C", 0.1667, 0.6667, 0.4966], ["C", 0.3333, 0.0, 0.4966], ["C", 0.1667, 0.1667, 0.4966], ["C", 0.3333, 0.5, 0.4966], ["C", 0.5, 0.8333, 0.4966], ["C", 0.5, 0.3333, 0.4966], ["C", 0.6667, 0.6667, 0.4966], ["C", 0.8333, 0.0, 0.4966], ["C", 0.6667, 0.1667, 0.4966], ["C", 0.8333, 0.5, 0.4966], ["C", 0.0, 0.8333, 0.4966], ["C", 0.0, 0.3333, 0.4966], ["Si", 0.1667, 0.6667, 0.4534], ["Si", 0.3333, 0.0, 0.4534], ["Si", 0.1667, 0.1667, 0.4534], ["Si", 0.3333, 0.5, 0.4534], ["Si", 0.5, 0.8333, 0.4534], ["Si", 0.5, 0.3333, 0.4534], ["Si", 0.6667, 0.6667, 0.4534], ["Si", 0.8333, 0.0, 0.4534], ["Si", 0.6667, 0.1667, 0.4534], ["Si", 0.8333, 0.5, 0.4534], ["Si", 0.0, 0.8333, 0.4534], ["Si", 0.0, 0.3333, 0.4534], ["C", 1.0, 0.5, 0.4392], ["C", 0.1667, 0.8333, 0.4392], ["C", 0.0, 0.0, 0.4392], ["C", 0.1667, 0.3333, 0.4392], ["C", 0.3333, 0.6667, 0.4392], ["C", 0.3333, 0.1667, 0.4392], ["C", 0.5, 0.5, 0.4392], ["C", 0.6667, 0.8333, 0.4392], ["C", 0.5, 1.0, 0.4392], ["C", 0.6667, 0.3333, 0.4392], ["C", 0.8333, 0.6667, 0.4392], ["C", 0.8333, 0.1667, 0.4392], ["Si", 1.0, 0.5, 0.3959], ["Si", 0.1667, 0.8333, 0.3959], ["Si", 0.0, 0.0, 0.3959], ["Si", 0.1667, 0.3333, 0.3959], ["Si", 0.3333, 0.6667, 0.3959], ["Si", 0.3333, 0.1667, 0.3959], ["Si", 0.5, 0.5, 0.3959], ["Si", 0.6667, 0.8333, 0.3959], ["Si", 0.5, 1.0, 0.3959], ["Si", 0.6667, 0.3333, 0.3959], ["Si", 0.8333, 0.6667, 0.3959], ["Si", 0.8333, 0.1667, 0.3959], ["C", 0.1667, 0.6667, 0.3815], ["C", 0.3333, 0.0, 0.3815], ["C", 0.1667, 0.1667, 0.3815], ["C", 0.3333, 0.5, 0.3815], ["C", 0.5, 0.8333, 0.3815], ["C", 0.5, 0.3333, 0.3815], ["C", 0.6667, 0.6667, 0.3815], ["C", 0.8333, 0.0, 0.3815], ["C", 0.6667, 0.1667, 0.3815], ["C", 0.8333, 0.5, 0.3815], ["C", 0.0, 0.8333, 0.3815], ["C", 0.0, 0.3333, 0.3815], ["H", 0.1667, 0.6667, 0.3571], ["H", 0.3333, 0.0, 0.3571], ["H", 0.1667, 0.1667, 0.3571], ["H", 0.3333, 0.5, 0.3571], ["H", 0.5, 0.8333, 0.3571], ["H", 0.5, 0.3333, 0.3571], ["H", 0.6667, 0.6667, 0.3571], ["H", 0.8333, 0.0, 0.3571], ["H", 0.6667, 0.1667, 0.3571], ["H", 0.8333, 0.5, 0.3571], ["H", 0.0, 0.8333, 0.3571], ["H", 0.0, 0.3333, 0.3571], ["Si", 1.0, 0.4987, 0.9997], ["Si", 0.1717, 0.8347, 0.0009], ["Si", 0.0052, 0.0025, 0.0014], ["Si", 0.1704, 0.332, 0.9993], ["Si", 0.3404, 0.6663, 0.9981], ["Si", 0.334, 0.163, 0.9999], ["Si", 0.4999, 0.4975, 0.0001], ["Si", 0.6676, 0.8318, 0.9992], ["Si", 0.5028, 0.0009, 0.0006], ["Si", 0.6661, 0.3362, 0.0026], ["Si", 0.838, 0.6709, 0.0001], ["Si", 0.8322, 0.1712, 0.9977], ["C", 0.17, 0.6655, 0.0128], ["C", 0.3358, 0.9995, 0.015], ["C", 0.1699, 0.1671, 0.0149], ["C", 0.3343, 0.4993, 0.0141], ["C", 0.5035, 0.8339, 0.0139], ["C", 0.4977, 0.3314, 0.0148], ["C", 0.669, 0.6666, 0.0138], ["C", 0.8344, 0.0021, 0.0123], ["C", 0.6682, 0.1685, 0.0147], ["C", 0.8364, 0.5034, 0.0147], ["C", 0.0042, 0.8352, 0.0148], ["C", 0.0021, 0.3331, 0.0129], ["Si", 0.1675, 0.666, 0.0569], ["Si", 0.3336, 1.0, 0.0578], ["Si", 0.1676, 0.167, 0.0577], ["Si", 0.3331, 0.4998, 0.0571], ["Si", 0.5006, 0.833, 0.0571], ["Si", 0.4986, 0.3325, 0.0577], ["Si", 0.667, 0.6666, 0.0572], ["Si", 0.8329, 0.0006, 0.0568], ["Si", 0.667, 0.1666, 0.0575], ["Si", 0.8341, 0.5011, 0.0577], ["Si", 0.0008, 0.8335, 0.0578], ["Si", 0.0003, 0.3332, 0.0568], ["C", 0.1667, 0.5, 0.0718], ["C", 0.3333, 0.8333, 0.0718], ["C", 0.1667, 1.0, 0.0718], ["C", 0.3333, 0.3333, 0.0718], ["C", 0.5, 0.6667, 0.0718], ["C", 0.5, 0.1667, 0.0718], ["C", 0.6667, 0.5, 0.0718], ["C", 0.8333, 0.8333, 0.0718], ["C", 0.6667, 1.0, 0.0718], ["C", 0.8333, 0.3333, 0.0718], ["C", 0.0, 0.6667, 0.0718], ["C", 0.0, 0.1667, 0.0718], ["Si", 0.1667, 0.5, 0.115], ["Si", 0.3333, 0.8333, 0.115], ["Si", 0.1667, 1.0, 0.115], ["Si", 0.3333, 0.3333, 0.115], ["Si", 0.5, 0.6667, 0.115], ["Si", 0.5, 0.1667, 0.115], ["Si", 0.6667, 0.5, 0.115], ["Si", 0.8333, 0.8333, 0.115], ["Si", 0.6667, 1.0, 0.115], ["Si", 0.8333, 0.3333, 0.115], ["Si", 0.0, 0.6667, 0.115], ["Si", 0.0, 0.1667, 0.115], ["C", 0.1667, 0.6667, 0.1294], ["C", 0.3333, 0.0, 0.1294], ["C", 0.1667, 0.1667, 0.1294], ["C", 0.3333, 0.5, 0.1294], ["C", 0.5, 0.8333, 0.1294], ["C", 0.5, 0.3333, 0.1294], ["C", 0.6667, 0.6667, 0.1294], ["C", 0.8333, 0.0, 0.1294], ["C", 0.6667, 0.1667, 0.1294], ["C", 0.8333, 0.5, 0.1294], ["C", 0.0, 0.8333, 0.1294], ["C", 0.0, 0.3333, 0.1294], ["Si", 0.1667, 0.6667, 0.1726], ["Si", 0.3333, 0.0, 0.1726], ["Si", 0.1667, 0.1667, 0.1726], ["Si", 0.3333, 0.5, 0.1726], ["Si", 0.5, 0.8333, 0.1726], ["Si", 0.5, 0.3333, 0.1726], ["Si", 0.6667, 0.6667, 0.1726], ["Si", 0.8333, 0.0, 0.1726], ["Si", 0.6667, 0.1667, 0.1726], ["Si", 0.8333, 0.5, 0.1726], ["Si", 0.0, 0.8333, 0.1726], ["Si", 0.0, 0.3333, 0.1726], ["C", 1.0, 0.5, 0.1868], ["C", 0.1667, 0.8333, 0.1868], ["C", 0.0, 0.0, 0.1868], ["C", 0.1667, 0.3333, 0.1868], ["C", 0.3333, 0.6667, 0.1868], ["C", 0.3333, 0.1667, 0.1868], ["C", 0.5, 0.5, 0.1868], ["C", 0.6667, 0.8333, 0.1868], ["C", 0.5, 1.0, 0.1868], ["C", 0.6667, 0.3333, 0.1868], ["C", 0.8333, 0.6667, 0.1868], ["C", 0.8333, 0.1667, 0.1868], ["Si", 1.0, 0.5, 0.2301], ["Si", 0.1667, 0.8333, 0.2301], ["Si", 0.0, 0.0, 0.2301], ["Si", 0.1667, 0.3333, 0.2301], ["Si", 0.3333, 0.6667, 0.2301], ["Si", 0.3333, 0.1667, 0.2301], ["Si", 0.5, 0.5, 0.2301], ["Si", 0.6667, 0.8333, 0.2301], ["Si", 0.5, 1.0, 0.2301], ["Si", 0.6667, 0.3333, 0.2301], ["Si", 0.8333, 0.6667, 0.2301], ["Si", 0.8333, 0.1667, 0.2301], ["C", 0.1667, 0.6667, 0.2445], ["C", 0.3333, 0.0, 0.2445], ["C", 0.1667, 0.1667, 0.2445], ["C", 0.3333, 0.5, 0.2445], ["C", 0.5, 0.8333, 0.2445], ["C", 0.5, 0.3333, 0.2445], ["C", 0.6667, 0.6667, 0.2445], ["C", 0.8333, 0.0, 0.2445], ["C", 0.6667, 0.1667, 0.2445], ["C", 0.8333, 0.5, 0.2445], ["C", 0.0, 0.8333, 0.2445], ["C", 0.0, 0.3333, 0.2445], ["H", 0.1667, 0.6667, 0.2689], ["H", 0.3333, 0.0, 0.2689], ["H", 0.1667, 0.1667, 0.2689], ["H", 0.3333, 0.5, 0.2689], ["H", 0.5, 0.8333, 0.2689], ["H", 0.5, 0.3333, 0.2689], ["H", 0.6667, 0.6667, 0.2689], ["H", 0.8333, 0.0, 0.2689], ["H", 0.6667, 0.1667, 0.2689], ["H", 0.8333, 0.5, 0.2689], ["H", 0.0, 0.8333, 0.2689], ["H", 0.0, 0.3333, 0.2689], ["O", 0.1887, 0.7657, 0.9058], ["O", 0.8426, 0.507, 0.9102], ["O", 0.8159, 0.1761, 0.6606], ["O", 0.3593, 0.5876, 0.8433], ["O", 0.7373, 0.4145, 0.7822], ["O", 0.5673, 0.861, 0.7146], ["O", 0.3207, 0.1419, 0.9621], ["O", 0.3643, 0.4493, 0.721], ["O", 0.0606, 0.2451, 0.732], ["O", 0.5528, 0.513, 0.7809], ["O", 0.7215, 0.8123, 0.8238], ["Hf", 0.3273, 0.0298, 0.8056], ["O", 0.4522, 0.9535, 0.8936], ["O", 0.5798, 0.2013, 0.9127], ["O", 0.3296, 0.1496, 0.6639], ["Hf", 0.7482, 0.5866, 0.7558], ["Hf", 0.173, 0.168, 0.9341], ["O", 0.8938, 0.7011, 0.8514], ["Hf", 0.7606, 0.3101, 0.9348], ["O", 0.7784, 0.2492, 0.717], ["O", 0.8199, 0.1886, 0.9605], ["Hf", 0.0923, 0.8239, 0.8701], ["O", 0.1319, 0.9972, 0.7922], ["O", 0.0791, 0.4881, 0.7174], ["Zr", 0.9831, 0.2893, 0.6942], ["Hf", 0.3895, 0.3129, 0.747], ["O", 0.5084, 0.4652, 0.9007], ["Hf", 0.7151, 0.5637, 0.8795], ["O", 0.8335, 0.1047, 0.8473], ["Hf", 0.5154, 0.656, 0.8093], ["Hf", 0.6585, 0.053, 0.6939], ["O", 0.8964, 0.0173, 0.788], ["Hf", 0.1905, 0.4519, 0.7522], ["O", 0.9708, 0.9038, 0.7294], ["O", 0.6661, 0.3412, 0.6624], ["Hf", 0.8512, 0.8681, 0.9327], ["O", 0.0142, 0.0048, 0.9636], ["Hf", 0.0137, 0.1445, 0.8668], ["Hf", 0.4681, 0.1527, 0.8726], ["O", 0.3407, 0.6569, 0.7344], ["Hf", 0.4391, 0.8558, 0.751], ["O", 0.9967, 0.4997, 0.6635], ["O", 0.6926, 0.7283, 0.9057], ["Hf", 0.5813, 0.3644, 0.8176], ["O", 0.5194, 0.5123, 0.6648], ["O", 0.1968, 0.2863, 0.8967], ["Hf", 0.314, 0.0094, 0.6963], ["Hf", 0.0667, 0.6511, 0.6986], ["O", 0.1341, 0.3355, 0.8444], ["O", 0.6651, 0.3507, 0.9657], ["Hf", 0.8441, 0.8721, 0.6943], ["O", 0.3807, 0.2644, 0.8467], ["O", 0.0385, 0.4275, 0.7835], ["O", 0.2768, 0.0756, 0.9047], ["O", 0.4891, 0.0046, 0.664], ["O", 0.3641, 0.6681, 0.9612], ["O", 0.4971, 0.0011, 0.9636], ["Hf", 0.3607, 0.7667, 0.8686], ["O", 0.1351, 0.3197, 0.6637], ["O", 0.3251, 0.8749, 0.7846], ["O", 0.6521, 0.0848, 0.7769], ["O", 0.2861, 0.9549, 0.8496], ["O", 0.9901, 0.9815, 0.6627], ["Zr", 0.4656, 0.6485, 0.6986], ["O", 0.6642, 0.371, 0.8604], ["Hf", 0.6983, 0.991, 0.8124], ["O", 0.8337, 0.6734, 0.6635], ["O", 0.2317, 0.8203, 0.72], ["O", 0.5137, 0.8601, 0.8364], ["O", 0.1769, 0.8338, 0.9626], ["Hf", 0.3579, 0.4258, 0.8687], ["O", 0.6729, 0.6652, 0.7159], ["O", 0.5979, 0.3805, 0.7283], ["O", 0.1646, 0.8307, 0.6649], ["Hf", 0.9231, 0.8676, 0.8139], ["Hf", 0.0135, 0.6681, 0.9355], ["O", 0.376, 0.6272, 0.8982], ["O", 0.2305, 0.288, 0.7735], ["O", 0.9762, 0.8083, 0.9094], ["O", 0.175, 0.3142, 0.9622], ["O", 0.5337, 0.1498, 0.8289], ["Zr", 0.1488, 0.5044, 0.8208], ["O", 0.311, 0.5674, 0.7897], ["O", 0.8621, 0.6967, 0.9621], ["O", 0.9598, 0.0601, 0.9105], ["Hf", 0.6817, 0.4972, 0.6883], ["O", 0.0431, 0.9847, 0.8527], ["O", 0.8841, 0.7172, 0.7843], ["Hf", 0.6601, 0.2401, 0.7529], ["O", 0.4988, 0.4966, 0.9631], ["O", 0.3404, 0.6604, 0.6651], ["Hf", 0.5006, 0.6331, 0.9329], ["O", 0.4613, 0.2151, 0.7796], ["O", 0.5681, 0.8145, 0.7785], ["Hf", 0.3553, 0.974, 0.9319], ["O", 0.663, 0.8324, 0.664], ["O", 0.2625, 0.1188, 0.7281], ["O", 0.5757, 0.5375, 0.8413], ["O", 0.6711, 0.8189, 0.9607], ["O", 0.8426, 0.0502, 0.7052], ["O", 0.1541, 0.6691, 0.8487], ["Hf", 0.0578, 0.0779, 0.7564], ["O", 0.4985, 0.0631, 0.7243], ["O", 0.983, 0.4984, 0.9617], ["O", 0.8721, 0.5847, 0.7183]]}, "definitions": "The barrier for holes is the channel's valence edge less the insulator's, and that for electrons is the insulator's conduction edge less the channel's. By our own rule, the glass's valence edge passes over one filled level for every 20 anions, which in oxides usually puts it 0.2 to 0.7 eV under the highest, and with nitrogen can put it further. Its conduction edge passes over up to as many empty levels that are spread over fewer than ten atoms.", "run_times": ["r²SCAN and HSE06 on the channel's crystal (8 atoms): 8 s on 16 vCPUs (Intel Xeon).", "melt, quench and vibrations of the glass with PET-MAD, 6 runs (99 atoms): 1,699 to 2,197 s each on 4 vCPUs (AMD EPYC).", "r²SCAN relaxation of the glass in the DFT code, 6 runs (99 atoms): 256 to 1,039 s each on 16 vCPUs (AMD EPYC, Intel Xeon).", "levels of the glass in the DFT code, once with HSE06 and twice with dielectric-dependent PBE0, 6 runs (99 atoms): 452 to 1,726 s each on 16 vCPUs (AMD EPYC, Intel Xeon).", "melt and quench of the insulator on the channel with PET-MAD, 10 runs (273 atoms): 716 to 1,701 s each on 16 vCPUs (AMD EPYC, Intel Xeon).", "r²SCAN relaxation of the stack in the DFT code, 10 runs (369 atoms): 267 to 666 s each on 16 vCPUs (AMD EPYC, Intel Xeon)."]}